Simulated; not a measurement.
{"formula": "Mg2CdZnSe4", "space_group": "I-42m", "property": "point defect", "of": {"defect": "Mg on Zn's site"}, "method": {"name": "DD-RSH-CAM supercell at one k-point, with the atoms held where r²SCAN+rVV10 left them after a search in PBEsol, and corrected for its size", "program": "VASP 6.6.1, with our DFT code for the band gap and the permittivities, and pydefect 0.10.1 for the correction", "known_error": "This sort of defect wasn't checked systematically, but donors' levels deeper than 0.1 eV were 0.4 eV from measured ones on average, and anion vacancies' 0.2 eV."}, "notes": ["Charges from +2 to −2 were calculated, in a supercell of 48 atoms whose images lie 11.0 Å apart. There, at one mean-value k-point, away from Γ, VASP relaxed 15 defect structures with PBEsol, and then, with r²SCAN+rVV10, the best at each charge that the defect held. A relaxation stops, often at its first step in the second functional, once it is predicted to gain under 4 meV more in the first or 8 meV in the second, and that gain is counted. One that runs out of steps may have up to 50 meV left. The size correction (after Kumagai and Oba) uses a static permittivity of 7.9 to 8.1 by axis.", "An electron that might trap itself beside it wasn't sought. This Mg has no valence electron left to give once the defect's charge is 0, so at +2 the further holes are on the host's atoms. Only the nearest neighbours are listed, so longer bonds may be left out.", "The remaining notes are on the crystal's structure and ground state.", "The gap in r²SCAN+rVV10 is typically 20 to 30% too narrow, by our tests."], "caution": "Some of these results are doubtful; see the notes after them.", "values": {"host_band_gap_eV": 3.45, "stable_charges": [2, 0], "further_charges_may_be_stable": true, "transition_levels": [{"charges": "+2/0", "above_valence_band_eV": 0.14, "below_conduction_band_eV": 3.31}]}, "structure": {"cell": {"a": 5.918, "c": 11.706}, "sites": [["Mg", "4d", 0, 0.5, 0.25], ["Cd", "2a", 0, 0, 0], ["Zn", "2b", 0, 0, 0.5], ["Se", "8i", 0.2359, 0.2359, 0.3755]], "relaxed_in": "r²SCAN+rVV10", "starting_structure": "a calculated one from the Alexandria database"}, "ground_state": {"method": "r²SCAN+rVV10", "program": "our DFT code", "energy_above_hull_meV_per_atom": 20, "magnetic_order": "none"}, "notes_on_the_results": {"notes": ["VASP then ran DD-RSH-CAM on two of the defect's structures and on the perfect cell, with the atoms held. Those are the states that were stable in r²SCAN or might become so, and the hybrid hasn't tested any other charge. The valence-band top is the perfect cell's highest level, moved by r²SCAN's step from its k-point to the true top, and the gap of 3.5 eV is DD-RSH-CAM's by our DFT code. DD-RSH-CAM's share of exact exchange falls from 100% at short range to 19% at long range, which is the inverse of the crystal's electronic permittivity, and is half way between at 0.4 Å.", "As the Fermi level rises through the gap, the defect's charge goes from +2 to 0. (+2/0) lies 0.14 eV above the valence-band top and 3.31 eV below the conduction-band bottom. It takes more than one electron at once, and there the charge +1 lies at most 0.14 eV higher (which is what a free hole adds to the charge of 0), so the size of any negative U isn't known. No negative state was found to be stable in the gap.", "Counting from the valence-band top, the study from r²SCAN+rVV10's energies, in HSE06's gap of 2.7 eV, has no level in the gap.", "At a charge of 0, it has 4 Se at 2.55 Å, where Zn had 4 Se at 2.45 Å. At a charge of +2, it has 4 Se at 2.44 to 2.60 Å, where Zn had 4 Se at 2.45 Å, and lies 0.5 Å off the site, and 2 Se atoms have moved 0.8 Å off their sites, and two Se have formed a bond of 2.44 Å.", "At a charge of +2, DD-RSH-CAM leaves a force of 0.7 eV/Å, net of any in the perfect cell, on an atom, so that state might gain up to some tenths of an eV by relaxing.", "That near the valence-band top, and at so high a charge, (+2/0) may not lie in the gap at all, given the error of the correction for the cell's size."]}, "run_times": {"this_property": ["Our DFT code, r²SCAN DFPT permittivity and Born charges with their ground state (8 atoms, 75 k-points, further k-points of its own for the field's response): 45 s on 4 vCPUs (AMD EPYC).", "Our DFT code, RPA@r²SCAN dielectric matrix at one q-point with its ground state (8 atoms, 4 k-points, 855 empty bands, 150 eV screening cutoff): 15 s on 16 vCPUs (AMD EPYC).", "Our DFT code, DD-RSH-CAM single point (8 atoms, 75 k-points): 25 s on 16 vCPUs (AMD EPYC 9R45).", "Our DFT code, r²SCAN single point, 2 runs (8 atoms): 6 s (75 k-points) and 11 s (200 k-points) on 4 vCPUs.", "Our DFT code, r²SCAN single point with band energies, 3 runs (8 atoms): from 5 s (75 k-points, bands at 3 k-points) to 17 s (75 k-points, bands at 49 k-points) on 4 vCPUs, summing to 30 s.", "Our DFT code, HSE06 single point (8 atoms, 75 k-points): 55 s on 16 vCPUs (AMD EPYC).", "Our DFT code, r²SCAN DFPT Γ-point phonons, permittivity and Born charges with their ground state (8 atoms, 75 k-points, further k-points of its own for the field's response): 23 s on 16 vCPUs (AMD EPYC).", "pydefect, finite-size charge corrections, 16 runs: 2 to 4 s each on 4 vCPUs (AMD EPYC), summing to 49 s.", "Its runs, timed or not, include those on the perfect crystal, and the semilocal search for the defect's structures."]}}